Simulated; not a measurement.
{"property": "XPS core-level shifts at a defect", "host": "α-Al₂O₃", "formula": "Al2O3", "space_group": "R-3c", "defect": "Ga on a site of Al", "symbol": "Ga_Al(0)", "charge": 0, "series": ["Core-level shifts of the host's atoms around a guest on a site of Al in α-Al₂O₃"], "method": "Every value is calculated by DFT, and not measured, in the plane-wave PAW program VASP 6.6.1. The cell has 190 sites, on a lattice from r²SCAN in our DFT code, with one mean-value k-point, a cutoff of 410 eV, a finer grid for the density than usual and the PAW files Al_GW, Ga_d_GW and O. The start is the lowest state of this charge in an earlier search of many sites, shapes and spins, in r²SCAN and HSE06. Its relaxation is in the meta-GGA r²SCAN, as a closed shell. That state's bonds, charges and core levels are used to choose at most three atoms, within 5.5 Å of the defect. On that structure, r²SCAN, the screened hybrid HSE06 and the GGA PBEsol give each one's binding energy as the difference of two total energies (ΔSCF), without and with a whole core hole. Its electron leaves the cell, the valence electrons relax, and the atoms and the other core electrons are held. The hole has no spin, and there is no spin–orbit coupling. Such an energy holds a constant of the PAW file, so only its shift is given, from a reference in the same supercell. Our own code aligns each cell with the perfect one by its far atoms' core levels, and takes out the potential of a charged defect's images, as Kumagai and Oba's point charges (Phys. Rev. B 89, 195205) in the crystal's calculated static permittivity. Bader charges are from critic2, with the smooth valence density summed in the whole density's basins, so they can differ from all-electron ones. The warm-ups start from neutral atoms' density, which in a charged cell draws a harmless warning from VASP's mixer (BRMIX).", "definitions": "A positive shift is to a higher binding energy. It's that between two peaks of one sample, with one Fermi level, in the limit of few defects. A defect that moves the Fermi level also moves all the peaks together, which isn't counted. A charged defect's own potential is counted, with no screening by free carriers or by a nearby defect of the other sign. The initial-state part is from the Kohn–Sham core level in the ground state, and the screening part is the rest, which is negative where the electrons screen the hole better than at the reference. The final state is the one that an SCF with a closed shell reached, and there are no satellites, widths or intensities. Few atoms lie beside a dilute defect, so a shift doesn't show that its peak could be seen. A small v is a vacancy.", "lab_check": "This method missed its lab check, whose mark was a mean miss of 25%. On 36 shifts of a host's atom with one or two known bonds changed, r²SCAN's mean miss was 0.63 eV, or 56% of the measured shifts' mean size (59% in HSE06 and 52% in PBEsol). Of the 34 that were measured at 0.3 eV or more, it gave 33 the right sign and 1 almost no shift, but it gave the smaller shift of Si–H in silicon the wrong sign. All are lines of O, C, Si, Ge or As, so no metal's line was checked, and none was measured at a lone defect in a bulk crystal. They are of the same bond at a surface, at an interface or in a film, where its strain, screening and charge differ. Our shift was too large in 13 of the 14 where our defect was charged (mostly O–H), and too small in 15 of the 22 where it was neutral. On 6 shifts between two forms of a guest, mostly in heavily doped or implanted samples, r²SCAN's mean miss was 2.55 eV (89%), with every sign right. Most of that miss is from two shifts in SiO₂ between forms of opposite charge, which it made about 2.5 times too large.", "known_error": "In our tests in r²SCAN, a cell about twice as large moved 35 shifts at 16 charged defects by a mean 0.02 eV (1.5% of their mean size) and at most 0.08, and 12 shifts at 6 neutral ones by a mean 0.04 eV (6%) and at most 0.15, at a deep defect in silicon. A cutoff of 600 eV with harder PAW files for the light elements moved 20 shifts by a mean 0.01 eV (0.7%). Like atoms' core levels in the perfect cells differ by up to 0.04 eV, and mostly by under 0.01, so a shift of under 0.1 eV means little. Searching 61 defects again, with three times the random moves, found a lower state at 7 of their 183 stable charges (4%).", "notes": ["Ga's own line isn't given, as this defect is the reference for Ga's other forms in this crystal.", "In our tests on a few gas molecules, the frozen core of this PAW file for Al put two Al 2p shifts a mean 0.15 eV (12%) off all-electron ΔSCF's in PySCF."], "lines": [{"line": "O 1s", "atom": "O3", "which": "the O whose bonds the defect changes most, or one of several such, which is on or near a site of its own, 1.9 Å from the nearest part of the defect", "neighbours_in_r²SCAN": "3 Al at 1.85 to 1.97 Å and 1 Ga at 1.90 Å", "Bader_charge_in_r²SCAN_e": -1.57, "against": "the line of O in the perfect crystal", "shift_eV": {"r²SCAN": 0.05, "HSE06": 0.07, "PBEsol": 0.06}, "agreement_between_methods": "The three methods agree that it's within 0.1 eV of zero. They span 0.02 eV.", "parts_in_r²SCAN_eV": {"initial_state": 0.24, "screening": -0.19}, "alignment_and_images_included_in_r²SCAN_eV": 0.01, "reference_sites_in_r²SCAN": [{"neighbours": "4 Al at 1.86 to 1.97 Å", "Bader_charge_e": -1.68}]}, {"line": "Al 2p", "atom": "Al17", "which": "of the Al at and around the defect, the one with the largest initial-state shift, which is on or near a site of its own, 3.5 Å from the nearest part of the defect", "neighbours_in_r²SCAN": "6 O at 1.85 to 1.97 Å", "Bader_charge_in_r²SCAN_e": 2.52, "against": "the line of Al in the perfect crystal", "shift_eV": {"r²SCAN": -0.04, "HSE06": -0.04, "PBEsol": -0.04}, "agreement_between_methods": "The three methods agree that it's within 0.1 eV of zero. They span 0.00 eV.", "parts_in_r²SCAN_eV": {"initial_state": -0.03, "screening": -0.01}, "alignment_and_images_included_in_r²SCAN_eV": 0.01, "reference_sites_in_r²SCAN": [{"neighbours": "6 O at 1.86 to 1.97 Å", "Bader_charge_e": 2.52}]}], "structure_in_r²SCAN": {"shape": "One Ga lies on a 6-fold site of Al, with 6 O at 1.90 to 2.05 Å.", "largest_force_eV_per_Å": 0.03, "triplet_above_the_closed_shell_at_this_structure_and_k_point_eV": 7.38, "nearest_and_most_shifted_atoms": {"columns": "atom, x, y and z (Å from the defect's middle), Bader charge (e), and initial-state shift (eV; Al 2p and O 1s) from its own site in the perfect crystal, or for one of the defect's own atoms from its reference", "rows": ["Ga1 0.000 0.000 0.000 +1.98 –", "O2 -0.956 1.431 -0.804 -1.57 +0.24", "O3 1.718 0.113 -0.805 -1.57 +0.24", "O4 -0.761 -1.544 -0.804 -1.57 +0.24", "O5 0.756 1.280 1.412 -1.61 +0.04", "O6 -1.487 0.015 1.412 -1.61 +0.04", "O7 0.731 -1.296 1.412 -1.61 +0.04", "Al8 0.000 0.000 2.698 +2.52 -0.01", "Al9 2.393 1.380 0.544 +2.52 +0.02", "Al10 -2.392 1.382 0.544 +2.52 +0.02", "Al11 -0.001 -2.763 0.544 +2.52 +0.02", "O12 1.651 2.635 -0.784 -1.68 +0.02", "O13 -3.107 0.112 -0.784 -1.68 +0.02", "O14 1.457 -2.748 -0.784 -1.68 +0.02", "Al15 0.006 2.767 -1.639 +2.52 -0.01", "Al16 -2.399 -1.379 -1.639 +2.52 -0.01", "Al17 -2.385 -1.377 2.229 +2.52 -0.03", "O18 0.729 4.014 -2.953 -1.68 +0.04", "O19 3.112 -2.639 -2.953 -1.68 +0.04", "O20 -3.841 -1.376 -2.953 -1.68 +0.04"]}, "primitive_cell_Å": ["-4.7596 0.0000 0.0000", "2.3798 -4.1219 0.0000", "-2.3798 1.3740 4.3321"], "supercell_matrix": [[-2, -3, -1], [0, 2, -1], [3, 0, -1]], "nearest_image_Å": 12.7}, "run_times": ["r²SCAN relaxation in VASP, with core levels and a triplet's single point (190 atoms): 518 s on 16 vCPUs (Intel Xeon).", "r²SCAN relaxation of the perfect cell in VASP, with core levels (190 atoms): 185 s on 16 vCPUs (Intel Xeon).", "r²SCAN single point in VASP, and its Bader charges in critic2, 2 runs (190 atoms): 443 to 488 s each on 16 vCPUs (AMD EPYC).", "r²SCAN single points without a core hole and with each, in VASP, from a semilocal warm-up, 3 runs (190 atoms): 408 to 598 s each on 16 vCPUs (AMD EPYC).", "HSE06 single point without a core hole, in VASP, from a semilocal warm-up, 2 runs (190 atoms): 898 to 981 s each on 16 vCPUs (AMD EPYC).", "HSE06 single point with a core hole, in VASP, from a semilocal warm-up, 4 runs (190 atoms): 964 to 1,435 s each on 16 vCPUs (AMD EPYC, Intel Xeon).", "PBEsol single points without a core hole and with each, in VASP, from a semilocal warm-up, 3 runs (190 atoms): 172 to 413 s each on 16 vCPUs (AMD EPYC).", "PBEsol single point without a core hole, in VASP, from a semilocal warm-up (190 atoms): 137 s on 16 vCPUs (AMD EPYC)."]}